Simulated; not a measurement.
{"series": "Capture at the (0/-1) level of Sn_In in crystalline InGaZnO₄, with Ga and Zn ordered in rows, alone and with a neighbouring defect", "what_changes": "the neighbour", "about": "These values are gathered from the members' own records, and the series may have further members that aren't given here. A pair of members is compared in the methods that have both. The methods disagree on it if two put it in opposite orders, each by more than any stated margin, and it's otherwise too close to tell if one is within that margin. Signs are counted likewise. A percentage is null where the mean size is within the margin. Agreement between methods doesn't show that they're right.", "quantities": [{"quantity": "the level above the valence band, in eV", "methods_and_checks": ["DFT, in supercells of 120 to 224 sites, with the screened hybrid HSE06, r²SCAN with 1/ε∞ of exact exchange (DD-r²SCAN), the middle-range hybrid HISS and plain r²SCAN. Each has its own band edges and its own curves, along the line between the two charges' minima. A small v is a vacancy. HSE06's levels passed their lab check, missing 55 measured ones, mostly in Si, Ge and GaN, by 0.13 eV on average (10% of the gap), while HISS's and r²SCAN's failed it. HSE06's differences within a host missed by 0.14 eV, nearly their own mean size, its only three in oxides were about 0.4 eV too shallow, and no gate oxide or silicon nitride was checked."], "members": [{"member": "Sn_In–v_Ga", "note": "It lies on site 2 of In's 2 kinds (6 O at a mean 2.19 Å in the crystal). 0 is never the stable charge. Its own record has further notes.", "HSE06": 1.04, "DD-r²SCAN": 1.7, "HISS": 1.6, "r²SCAN": 0.38}, {"member": "Sn_In–v_Zn", "note": "It lies on site 1 of In's 2 kinds (6 O at a mean 2.19 Å in the crystal). 0 is never the stable charge. Its own record has further notes.", "HSE06": 0.85, "DD-r²SCAN": 1.54, "HISS": 1.43}], "agreement": {"margin": 0.03, "all methods": {"on_each_member's_sign": {"agree": 2, "disagree": 0}, "on_each_pair's_order": {"agree": 1, "disagree": 0}}, "DD-r²SCAN against HSE06": {"on_each_member's_sign": {"agree": 2, "disagree": 0}, "on_each_pair's_order": {"agree": 1, "disagree": 0}, "mean_difference": 0.675, "mean_absolute_difference_as_percent_of_the_mean_size": 71.4, "mean_absolute_difference_in_changes_between_members_as_percent_of_their_mean_size": 15.8}, "HISS against HSE06": {"on_each_member's_sign": {"agree": 2, "disagree": 0}, "on_each_pair's_order": {"agree": 1, "disagree": 0}, "mean_difference": 0.57, "mean_absolute_difference_as_percent_of_the_mean_size": 60.3, "mean_absolute_difference_in_changes_between_members_as_percent_of_their_mean_size": 10.5}}}, {"quantity": "the mean of the two charges' relaxation energies, in eV", "methods_and_checks": ["DFT, in supercells of 120 to 224 sites, with the screened hybrid HSE06, r²SCAN with 1/ε∞ of exact exchange (DD-r²SCAN), the middle-range hybrid HISS and plain r²SCAN. Each has its own band edges and its own curves, along the line between the two charges' minima. A small v is a vacancy. These missed their lab check: 20 in HSE06, mostly in GaN, were too large by 0.17 eV on average (53% of their mean), as an offset and not a factor, though changes within a host were good to 28%."], "members": [{"member": "Sn_In–v_Ga", "note": "It lies on site 2 of In's 2 kinds (6 O at a mean 2.19 Å in the crystal). 0 is never the stable charge. Its own record has further notes.", "HSE06": 0.95, "DD-r²SCAN": 1.18, "HISS": 1.29, "r²SCAN": 0.37}, {"member": "Sn_In–v_Zn", "note": "It lies on site 1 of In's 2 kinds (6 O at a mean 2.19 Å in the crystal). 0 is never the stable charge. Its own record has further notes.", "HSE06": 1.13, "DD-r²SCAN": 1.34, "HISS": 1.5}], "agreement": {"margin": 0.03, "all methods": {"on_each_member's_sign": {"agree": 2, "disagree": 0}, "on_each_pair's_order": {"agree": 1, "disagree": 0}}, "DD-r²SCAN against HSE06": {"on_each_member's_sign": {"agree": 2, "disagree": 0}, "on_each_pair's_order": {"agree": 1, "disagree": 0}, "mean_difference": 0.22, "mean_absolute_difference_as_percent_of_the_mean_size": 21.2, "mean_absolute_difference_in_changes_between_members_as_percent_of_their_mean_size": 11.1}, "HISS against HSE06": {"on_each_member's_sign": {"agree": 2, "disagree": 0}, "on_each_pair's_order": {"agree": 1, "disagree": 0}, "mean_difference": 0.355, "mean_absolute_difference_as_percent_of_the_mean_size": 34.1, "mean_absolute_difference_in_changes_between_members_as_percent_of_their_mean_size": 16.7}}}, {"quantity": "the classical barrier to capturing an electron, in eV, where the level is in the gap and the curves give one under 2.5", "methods_and_checks": ["DFT, in supercells of 120 to 224 sites, with the screened hybrid HSE06, r²SCAN with 1/ε∞ of exact exchange (DD-r²SCAN), the middle-range hybrid HISS and plain r²SCAN. Each has its own band edges and its own curves, along the line between the two charges' minima. A small v is a vacancy. These missed their lab check: half of 16 in HSE06 were 0.12 to 2.3 eV where the measured activation energy is under 0.09, so a high one doesn't show that the real capture is slow."], "members": [{"member": "Sn_In–v_Ga", "note": "It lies on site 2 of In's 2 kinds (6 O at a mean 2.19 Å in the crystal). 0 is never the stable charge. Its own record has further notes. HSE06's and DD-r²SCAN's rest on an extended curve."}, {"member": "Sn_In–v_Zn", "note": "It lies on site 1 of In's 2 kinds (6 O at a mean 2.19 Å in the crystal). 0 is never the stable charge. Its own record has further notes."}]}, {"quantity": "the classical barrier to capturing a hole, in eV, where the level is in the gap and the curves give one under 2.5", "methods_and_checks": ["DFT, in supercells of 120 to 224 sites, with the screened hybrid HSE06, r²SCAN with 1/ε∞ of exact exchange (DD-r²SCAN), the middle-range hybrid HISS and plain r²SCAN. Each has its own band edges and its own curves, along the line between the two charges' minima. A small v is a vacancy. These missed their lab check: half of 16 in HSE06 were 0.12 to 2.3 eV where the measured activation energy is under 0.09, so a high one doesn't show that the real capture is slow."], "members": [{"member": "Sn_In–v_Ga", "note": "It lies on site 2 of In's 2 kinds (6 O at a mean 2.19 Å in the crystal). 0 is never the stable charge. Its own record has further notes. HSE06's, HISS's and r²SCAN's rest on an extended curve.", "HSE06": 0.01, "HISS": 0.06, "r²SCAN": 0.0}, {"member": "Sn_In–v_Zn", "note": "It lies on site 1 of In's 2 kinds (6 O at a mean 2.19 Å in the crystal). 0 is never the stable charge. Its own record has further notes. HSE06's and DD-r²SCAN's rest on an extended curve.", "HSE06": 0.01, "DD-r²SCAN": 0.02, "HISS": 0.0}], "agreement": {"margin": 0.03, "all methods": {"on_each_member's_sign": {"agree": 0, "disagree": 0, "too_close_to_tell": 2}, "on_each_pair's_order": {"agree": 0, "disagree": 0, "too_close_to_tell": 1}}, "HISS against HSE06": {"on_each_member's_sign": {"agree": 0, "disagree": 0, "too_close_to_tell": 2}, "on_each_pair's_order": {"agree": 0, "disagree": 0, "too_close_to_tell": 1}, "mean_difference": 0.02, "mean_absolute_difference_as_percent_of_the_mean_size": null, "mean_absolute_difference_in_changes_between_members_as_percent_of_their_mean_size": null}}}]}